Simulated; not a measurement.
{"formula": "Ca2HfNbN4", "space_group": "P2/m", "property": "optical response and colour of a metal", "method": {"name": "r²SCAN", "program": "dft", "known_error": "In our tests on 21 metals, its reflectance near 633 nm missed the measured one by 4 percentage points in the median, but by 19 to 28 in copper, TiN and AuAl₂, and in an earlier test by 38 in VN."}, "notes": ["The spectrum is that of independent particles, without local fields or spin–orbit coupling. The free electrons' damping isn't calculated, but taken as 0.1 eV. The transitions between bands are smeared by 0.1 eV, and their lifetimes, which would smooth peaks and dips, are left out.", "A reflectance is a flat surface's at normal incidence, and the colour is that of its mirror reflection in daylight. They and ε are means over polarisations. The film is free-standing and has that mean ε, and the sunlight is AM1.5G. The sphere is far smaller than the wavelength, and a value for a range is a mean over photon energy. The dip is the lowest clear local minimum from 390 to 750 nm, and its place is only rough.", "The lowest plasmon is taken as the first energy at which ε₁ rises through zero with an ε₂ under 2, or under 5 if that zero is sharp. The strongest peak of energy loss can lie far higher."], "structure": {"cell": {"a": 5.588, "b": 3.222, "c": 5.857, "beta": 108.44}, "sites": [["Ca", "1a", 0, 0, 0], ["Ca", "1e", 0.5, 0.5, 0], ["Hf", "1f", 0, 0.5, 0.5], ["Nb", "1g", 0.5, 0, 0.5], ["N", "2m", 0.2436, 0, 0.7123], ["N", "2n", 0.2659, 0.5, 0.2863]], "relaxed_in": "r²SCAN", "starting_structure": "a calculated one from the Alexandria database"}, "values": {"unscreened_plasma_energy_of_free_electrons_eV": 4.08, "least_unscreened_plasma_energy_over_polarisations_eV": 3.65, "polarisation_of_plasmon_and_onset": "in the direction in which the crystal conducts best", "lowest_plasmon_eV": 1.6, "interband_onset_eV": null, "width_of_clear_window_above_plasmon_eV": 0.77, "reflectance_percent": {"450 nm": 30, "550 nm": 20, "633 nm": 14, "650 nm": 13}, "permittivity_at_633_nm": {"ε1": 4.8, "ε2": 0.81}, "dip_in_reflectance": {"wavelength_nm": 740, "reflectance_percent": 6}, "interband_ε2": {"0.5 eV": 2.6, "0.75 eV": 0.86, "1 eV": 1.0, "1.25 eV": 2.0, "1.5 eV": 1.1, "2 eV": 0.7, "3 eV": 7.9, "5 eV": 3.4}, "colour_CIELAB": {"L*": 52, "a*": -4, "b*": -16, "C*": 17}, "sunlight_absorbed_by_an_opaque_piece_percent": 63, "daylight_through_a_10_nm_film_percent": 80, "width_of_hyperbolic_range_eV": 0.0, "absorption_of_a_small_sphere_in_water_um2_per_um3": {"400 to 700 nm": 5.4, "700 to 1350 nm": 22}, "mean_interband_ε2_from_800_to_2500_nm": 1.4}, "ground_state": {"method": "r²SCAN", "program": "dft", "energy_above_hull_meV_per_atom": 14, "magnetic_order": "none"}, "notes_on_the_results": {"notes": ["The free electrons' plasma energy is 4.08 eV (4.5 along b, 4.0 at 11° from a and 3.6 at 30° from c). The plasmon is given for light polarised in the direction in which the crystal conducts best. With the transitions between bands, the lowest plasmon lies at 1.60 eV, where that polarisation's ε₁ rises through zero and ε₂, with the free electrons' part, is 0.87.", "Up to 8 eV, the mean ε₂ of the transitions between bands has local peaks of 2.0 at 1.2 eV and 8.8 at 3.2 eV. For light polarised in the direction in which the crystal conducts best, the ε₂ of the transitions between bands is already over 1 at 0.3 eV, the lowest energy that is looked at, so no onset is given. But it falls under 1 higher up. Counting only energies below 5 eV, it stays there longest from 1.05 eV, and that stretch ends at 2.37 eV. It stays under 1 from the plasmon up to 2.37 eV, which is a clear window of 0.77 eV.", "At 633 nm, depending on the polarisation, the reflectance runs from 10 to 18%, a contrast of 7 points by the unrounded values.", "Between 0.5 and 5 eV, a small sphere of it in water absorbs with its most prominent peak at 1.36 eV, where its cross-section for each volume is 51 μm² per μm³ and ε is −3.5 + 1.5i for the polarisation that absorbs most. The sphere's plasmon needs ε₁ near −3.5 and a small ε₂.", "From 1.23 eV to 1.60 eV, ε₁ is negative for one polarisation and positive for another, and that is the widest of several such stretches. But to count as hyperbolic it has to be larger in size than ε₂ in both, and no such range is 0.05 eV wide. Within that stretch it comes nearest at 1.53 eV, where ε is −0.91 + 1.0i along b and 1.5 + 1.8i at 45° from a."]}, "run_times": {"this_property": ["r²SCAN single point with independent-particle optics (8 atoms, 616 k-points, 308-point k-mesh for the optics, 94 bands, k·p interpolation between the k-points): 92 s on 4 vCPUs (AMD EPYC)."]}}